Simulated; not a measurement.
{"formula": "Ti2ZnC", "space_group": "P6_3/mmc", "property": "surface energy and work function", "of": {"face": "(1 0 -1 1)", "terminations": ["Ti, with C at 1.08 Å beneath it as cut", "Zn, with Ti at 0.43 Å and C at 1.08 Å beneath it as cut"]}, "method": {"name": "r²SCAN on a slab", "program": "dft", "known_error": "In our r²SCAN tests, work functions were 0.2 eV too low on average and up to 0.7 (37 faces of 16 crystals), and five elements' mean surface energies within 21% of measurement; compounds' are untested."}, "notes": ["The surface stress is rough: in our test on one face of a metal, it went from 0.8 to 1.9 N/m with the mesh and the thickness.", "The cut isn't flat, but goes round some atoms.", "The cut breaks 28.3 Ti–Ti (2.90 to 3.04 Å), 11.8 Ti–Zn (2.86 Å), 9.4 Ti–C (2.10 Å) and 9.4 Zn–Zn (3.04 Å) bonds per nm², for the two new faces together.", "The slab's two sides differ, so its energy and stress are their means, and any pair of numbers is in the order of the terminations.", "The slab is bare and stoichiometric. A learned potential (PET-OMat) chose its cut and starting positions, from which r²SCAN relaxed it, with its middle held. A reconstruction may have been missed, and no other thickness was tried."], "caution": "Some of these results are doubtful; see the notes after them.", "structure": {"cell": {"a": 3.042, "c": 13.663}, "sites": [["Ti", "4f", "1/3", "2/3", 0.5846], ["Zn", "2c", "1/3", "2/3", 0.25], ["C", "2a", 0, 0, 0]], "relaxed_in": "r²SCAN", "starting_structure": "a calculated one from the Open Quantum Materials Database", "slab": {"atoms": 32, "thickness_A": 10.3, "surface_cell": {"a": 3.04, "b": 14.0, "gamma": 83.8}}}, "values": {"mean_surface_energy_J_per_m2": 1.92, "work_function_eV": [3.18, 3.49], "mean_tensile_surface_stress_averaged_over_directions_N_per_m": 0.7, "outer_atoms_move_out_from_slab_middle_A": [{"Ti": -0.3}, {"Zn": -1.23}]}, "ground_state": {"method": "r²SCAN", "program": "dft", "energy_above_hull_meV_per_atom": 62, "magnetic_order": "none"}, "notes_on_the_results": {"notes": ["Relaxing moves Zn atoms by up to 1.3 Å, so the values are of a face that has rearranged, and may no longer end as it was cut.", "The remaining notes are on the crystal's structure and ground state.", "Another structure of this formula, one from Alexandria in space group R-3m, lies 28 meV per atom below the crystal."]}, "run_times": {"this_property": ["The learned potential PET-OMat, first guess at the structure, which DFT may not use (8 atoms): 11 s on 4 vCPUs (AMD EPYC).", "The learned potential PET-OMat, screening and relaxations of candidate slabs, 3 runs (at most 112 atoms): from 66 s (1 face) to 7.2 min (13 faces) on 16 vCPUs, summing to 9.8 min.", "r²SCAN relaxation in a fixed cell (8 atoms, 144 k-points, cell with vacuum, 4 steps): 26 s on 4 vCPUs (AMD EPYC).", "r²SCAN relaxation in a fixed cell, 2 runs (32 atoms, 36 k-points, cell with vacuum): 47 s (6 steps) and 92 s (5 steps) on 16 vCPUs (AMD EPYC).", "r²SCAN single point, 4 runs (8 atoms): from 16 s (324 k-points, cell with vacuum) to 97 s (1,872 k-points) on 4 vCPUs (AMD EPYC), summing to 3.2 min.", "r²SCAN single point, 2 runs (32 atoms, 72 k-points, cell with vacuum): 42 to 78 s each on 16 vCPUs (AMD EPYC).", "Together these used 4.0 vCPU-hours.", "These runs were for 3 cuts of its faces together."]}}